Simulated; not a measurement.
{"material": "amorphous SiO₂/largely crystalline HfO₂ with an oxide layer of 50% W and 50% Zr, at 10.9×10¹⁴ cations/cm²", "family": "thinner and thicker dipole layers between amorphous silica and largely crystalline hafnia", "design": {"dopant": "Zr", "codopant": "W", "share": 50, "cations": 12}, "added_cations_1e14_per_cm2": {"W": 5.44, "Zr": 5.44}, "method": "Learned potentials made this structure. NEP89 quenched the two films, and PET-MAD relaxed them, and then, with every mass set to 25 u, melted the middle of the stack at 5000 K, held it at 3200 K for 4.5 ps, cooled it to 1400 K in 9 ps and then to 100 K, and relaxed it. r²SCAN at 500 eV (PAW, Γ point, dipole correction) then relaxed it for up to 12 steps, towards 0.12 eV/Å. Atoms tagged 0 stayed where the potentials put them, and those tagged 2 moved as one body. The undoped stacks' and crystalline oxides' values were calculated beforehand in the DFT code, with the same PAW files. A threshold shift is the vacuum step of a blank, which is the same stack with a layer of HfO₂, less this stack's. The blank's layer has as many cations as this one. What HSE06 adds to the blank is taken from a blank with eight. No cell was tested for whether bonds still join the silica to the hafnia.", "check_against_measurements": "At this dose the method failed its check. With La, Al and Y, mean shifts from the blank were 0.37 V off, where predicting no shift gives 0.29, though the three came out in the measured order. From the stack with no layer, which wasn't the check's zero, they were 0.20 V off. The measured values were interpolated or scaled from other doses, and the other elements and quantities are unchecked at this one. No measured shift was compared for W. No measured shift was compared for Zr.", "limits": "There is no silicon channel, gate metal or fixed charge, and the layer was put at the interface by hand. The potentials have no explicit long-range electrostatics. PET-MAD's energies favour large dipoles more than r²SCAN's do, so it probably exaggerates differences between layers. The slab's free faces can set its gap. The melt's height is fixed by an assumed volume for each oxide, which the added thickness mostly repeats.", "note": "This is one small glass. Its step scatters from glass to glass by 0.6 to 1.2 V, depending on the layer, so only the mean of many is a prediction. A state's shares are as the DFT code divides it among the atoms, and another division would give other shares.", "zero_of_the_shifts": "The blank only adds HfO₂ to HfO₂, which should shift nothing, yet its vacuum step lies 0.41 ± 0.05 V from that of the stack with no layer, for an unknown cause. So the zero of these shifts is unsure by about that much, and those from the blank were mostly more negative than the measured ones. This layer's mean shift is negative from the blank and positive from the stack with no layer, so the calculation doesn't show which way it moves a threshold.", "threshold_shift_of_all_cells_V": {"mean": -0.16, "standard_error": 0.068, "cells": 128, "mean_from_the_stack_with_no_layer": 0.25}, "r2SCAN": {"vacuum_step_hafnia_less_silica_eV": -1.058, "slab_gap_eV": 2.691, "highest_filled_state_shares": {"O": 0.96, "Si": 0.03, "Hf": 0.0, "Zr": 0.01, "W": 0.0}, "lowest_empty_state_shares": {"O": 0.37, "Si": 0.0, "Hf": 0.01, "Zr": 0.08, "W": 0.53}, "threshold_shift_V": 0.496, "largest_force_left_eV_per_angstrom": 1.26, "dopants": {"W": {"effective_coordination_number": 4.33, "oxygen_bond_angstrom": 1.823, "share_of_its_oxygens_on_Si": 0.11, "share_of_its_oxygens_on_Hf": 0.44}, "Zr": {"effective_coordination_number": 5.59, "oxygen_bond_angstrom": 2.095, "share_of_its_oxygens_on_Si": 0.27, "share_of_its_oxygens_on_Hf": 0.4}}, "Si_O_Si_bridges": 42, "oxygens_on_one_Si": 12, "O_O_bonds": 0}, "structure_from_the_learned_potentials": {"cell_angstrom": [10.5, 10.5, 32.0], "elements": "O O Si Si Si O O O Si O O Si O O Si O Si O Si Si O O O O O Si O Si O O O O Si O Si Si O O Si O O O O Si O O O O O O Si O O Si O O O O O O Si O Si O Si Si O O O Si Si O O O O O O O Hf O O Hf O Hf O Hf Hf O Hf O Hf Hf O O Hf O O O Hf O O O O O O Hf O O Hf O O Hf O O Hf O Hf O Hf O Hf Hf Hf O Hf O Hf O O O Hf O O O O O O O O O Hf O O Hf O Zr O O O O Zr W O O W O O O O O O Zr W Zr O W O O O W O O O O O O O Zr O O O O O W O Zr", "tags": "111000111001100110111010000111100000001000100111101011110011111010111000221111211121221112211211222122211221112111112111122122111212121122111112111111111111111111111111111111111111111111", "positions_angstrom": [[5.968, 0.745, 10.901], [10.18, 1.279, 9.003], [0.909, 7.186, 10.99], [5.177, 0.056, 6.974], [10.236, 8.836, 7.36], [8.065, 0.122, 8.674], [4.077, 2.215, 12.065], [1.539, 0.723, 10.657], [8.308, 2.399, 12.852], [1.141, 4.42, 7.754], [4.697, 5.555, 5.794], [10.498, 3.532, 11.284], [9.575, 4.895, 11.018], [2.021, 5.082, 5.389], [1.091, 3.98, 6.188], [5.92, 8.564, 10.658], [5.82, 7.136, 11.518], [6.965, 6.523, 6.937], [9.402, 10.475, 9.507], [4.837, 4.724, 9.62], [1.247, 6.432, 9.58], [5.476, 10.496, 8.537], [8.134, 6.623, 9.368], [4.266, 1.364, 6.575], [8.49, 2.088, 6.945], [3.159, 6.142, 5.92], [2.283, 10.496, 5.604], [5.31, 9.996, 10.101], [1.068, 3.298, 12.512], [0.943, 3.131, 9.982], [5.091, 6.056, 10.523], [9.384, 10.019, 6.564], [2.674, 8.983, 6.118], [4.204, 9.258, 6.695], [2.622, 1.268, 6.588], [8.585, 3.684, 6.601], [8.774, 4.814, 7.781], [2.877, 6.382, 7.507], [1.204, 1.62, 9.376], [6.706, 0.15, 6.368], [2.934, 7.616, 5.236], [1.292, 8.655, 6.949], [1.202, 6.257, 12.264], [8.154, 0.487, 7.095], [1.854, 2.555, 6.009], [7.338, 6.498, 11.747], [3.227, 4.637, 9.383], [7.51, 8.863, 13.159], [5.48, 3.406, 10.308], [9.471, 7.399, 7.168], [5.545, 2.228, 11.417], [7.084, 4.106, 6.01], [8.714, 3.564, 13.869], [2.404, 10.022, 11.345], [6.764, 2.56, 12.438], [0.03, 8.278, 15.822], [10.009, 3.853, 5.755], [5.543, 4.683, 8.157], [2.51, 0.119, 12.84], [9.784, 7.469, 11.118], [8.692, 6.289, 10.856], [3.861, 3.32, 14.428], [4.093, 7.321, 14.364], [2.164, 1.002, 8.147], [8.133, 4.98, 14.437], [2.068, 5.464, 8.57], [4.14, 5.887, 15.26], [3.749, 9.906, 10.477], [9.296, 2.446, 11.559], [8.352, 6.4, 7.8], [6.032, 5.204, 6.684], [10.206, 9.215, 8.941], [9.476, 3.309, 25.12], [1.97, 10.17, 24.501], [1.568, 1.804, 18.523], [2.181, 3.056, 20.942], [10.22, 3.731, 17.573], [10.375, 8.836, 19.104], [3.413, 8.57, 24.949], [1.328, 8.657, 22.39], [7.763, 4.302, 23.142], [8.955, 5.182, 17.675], [10.055, 8.653, 26.764], [6.088, 3.559, 24.052], [2.001, 1.575, 26.426], [3.182, 1.533, 24.763], [5.922, 3.431, 19.077], [5.151, 5.586, 23.867], [8.846, 5.161, 21.582], [4.23, 3.352, 24.916], [8.787, 1.39, 24.915], [0.767, 0.055, 22.845], [2.348, 6.934, 20.827], [6.911, 4.726, 25.66], [6.071, 0.065, 23.757], [7.629, 1.021, 22.899], [9.867, 7.003, 24.879], [7.313, 7.716, 26.691], [6.038, 6.59, 25.739], [1.973, 0.199, 20.999], [9.981, 10.145, 24.624], [1.606, 3.525, 24.626], [2.082, 8.621, 26.58], [6.847, 2.088, 25.042], [3.719, 0.541, 16.777], [0.727, 6.896, 26.339], [1.824, 6.785, 24.641], [6.962, 5.318, 18.618], [8.46, 8.663, 21.037], [2.528, 5.03, 22.832], [1.993, 5.0, 26.649], [8.547, 1.661, 21.271], [7.611, 0.049, 20.031], [1.534, 1.416, 15.115], [0.686, 0.15, 19.414], [2.338, 7.479, 17.297], [8.82, 5.213, 24.881], [0.753, 5.066, 21.072], [3.721, 1.495, 21.424], [3.272, 9.264, 19.224], [1.083, 6.66, 22.521], [3.124, 5.146, 24.94], [0.613, 3.358, 26.32], [7.055, 6.275, 21.33], [8.483, 8.513, 25.286], [9.997, 1.393, 26.608], [3.178, 8.776, 21.164], [7.936, 4.904, 16.043], [9.772, 10.198, 21.396], [7.48, 10.306, 25.284], [5.751, 7.246, 22.768], [10.017, 5.184, 26.661], [8.707, 10.315, 17.322], [5.497, 8.361, 24.502], [7.5, 6.893, 24.216], [3.674, 7.798, 23.038], [4.043, 6.736, 26.001], [4.408, 10.494, 25.187], [8.643, 0.925, 13.551], [7.096, 8.936, 22.478], [0.961, 3.47, 22.642], [10.154, 1.73, 23.196], [4.988, 1.931, 23.005], [0.789, 10.243, 26.214], [10.22, 5.111, 23.267], [4.08, 8.996, 17.35], [2.122, 4.807, 18.697], [7.217, 2.98, 20.536], [10.306, 8.872, 13.437], [1.286, 10.087, 17.42], [0.643, 6.89, 14.069], [6.086, 6.706, 19.518], [4.454, 10.187, 22.035], [1.646, 8.613, 11.142], [0.653, 8.202, 17.436], [9.179, 6.123, 14.04], [9.835, 1.59, 19.562], [6.982, 2.03, 17.944], [2.528, 7.604, 14.128], [9.178, 4.828, 19.625], [9.798, 3.244, 21.392], [2.887, 5.044, 20.515], [5.391, 3.893, 15.213], [2.702, 5.262, 16.649], [6.295, 2.454, 15.244], [8.914, 9.75, 12.821], [9.602, 7.149, 21.715], [4.893, 5.064, 20.013], [2.239, 1.654, 22.99], [2.207, 1.463, 16.768], [4.572, 2.202, 19.811], [1.226, 5.522, 15.512], [4.979, 7.274, 12.941], [9.061, 10.219, 11.055], [10.233, 6.68, 17.822], [5.082, 4.104, 17.035], [5.008, 7.628, 20.834], [2.502, 2.107, 13.239], [5.021, 7.27, 18.207], [7.457, 7.924, 19.382], [6.484, 4.957, 14.089], [2.669, 3.166, 16.694], [5.942, 9.814, 17.721], [7.332, 0.297, 18.226], [4.55, 8.419, 15.493], [0.371, 3.522, 19.423]]}, "structure_after_r2SCAN": {"cell_angstrom": [10.5, 10.5, 32.0], "elements": "O O Si Si Si O O O Si O O Si O O Si O Si O Si Si O O O O O Si O Si O O O O Si O Si Si O O Si O O O O Si O O O O O O Si O O Si O O O O O O Si O Si O Si Si O O O Si Si O O O O O O O Hf O O Hf O Hf O Hf Hf O Hf O Hf Hf O O Hf O O O Hf O O O O O O Hf O O Hf O O Hf O O Hf O Hf O Hf O Hf Hf Hf O Hf O Hf O O O Hf O O O O O O O O O Hf O O Hf O Zr O O O O Zr W O O W O O O O O O Zr W Zr O W O O O W O O O O O O O Zr O O O O O W O Zr", "tags": "111000111001100110111010000111100000001000100111101011110011111010111000221111211121221112211211222122211221112111112111122122111212121122111112111111111111111111111111111111111111111111", "positions_angstrom": [[6.169, 0.771, 10.852], [10.199, 1.285, 9.045], [1.01, 7.238, 11.03], [5.177, 0.056, 6.974], [10.236, 8.836, 7.36], [8.065, 0.122, 8.674], [4.192, 2.145, 11.843], [1.606, 0.713, 10.657], [8.419, 2.504, 12.804], [1.141, 4.42, 7.754], [4.697, 5.555, 5.794], [10.623, 3.563, 11.27], [9.698, 4.922, 11.008], [2.021, 5.082, 5.389], [1.091, 3.98, 6.188], [6.058, 8.582, 10.635], [5.963, 7.145, 11.476], [6.965, 6.523, 6.937], [9.406, 10.477, 9.496], [4.871, 4.751, 9.62], [1.32, 6.446, 9.629], [5.476, 10.496, 8.537], [8.204, 6.641, 9.374], [4.266, 1.364, 6.575], [8.49, 2.088, 6.945], [3.159, 6.142, 5.92], [2.283, 10.496, 5.604], [5.416, 10.021, 10.116], [1.216, 3.396, 12.479], [1.032, 3.13, 9.959], [5.178, 6.083, 10.507], [9.384, 10.019, 6.564], [2.674, 8.983, 6.118], [4.204, 9.258, 6.695], [2.622, 1.268, 6.588], [8.585, 3.684, 6.601], [8.774, 4.814, 7.781], [2.877, 6.382, 7.507], [1.237, 1.605, 9.388], [6.706, 0.15, 6.368], [2.934, 7.616, 5.236], [1.292, 8.655, 6.949], [1.316, 6.4, 12.368], [8.154, 0.487, 7.095], [1.854, 2.555, 6.009], [7.463, 6.498, 11.751], [3.256, 4.667, 9.396], [7.561, 8.948, 13.224], [5.603, 3.457, 10.259], [9.471, 7.399, 7.168], [5.705, 2.259, 11.335], [7.084, 4.106, 6.01], [8.921, 3.688, 13.743], [2.505, 10.09, 11.414], [6.879, 2.676, 12.386], [0.812, 8.93, 15.645], [10.009, 3.853, 5.755], [5.543, 4.683, 8.157], [2.594, 0.247, 12.889], [9.883, 7.496, 11.121], [8.81, 6.308, 10.846], [4.284, 3.536, 14.037], [4.397, 7.37, 14.374], [2.164, 1.002, 8.147], [8.587, 5.014, 14.622], [2.068, 5.464, 8.57], [4.39, 5.948, 15.293], [3.884, 9.937, 10.596], [9.434, 2.46, 11.538], [8.352, 6.4, 7.8], [6.032, 5.204, 6.684], [10.206, 9.215, 8.941], [10.863, 3.929, 24.995], [3.357, 10.79, 24.376], [2.861, 2.251, 18.493], [3.425, 3.636, 20.822], [11.782, 4.244, 17.44], [11.304, 9.426, 19.197], [4.8, 9.19, 24.824], [2.64, 9.232, 22.302], [9.095, 4.963, 22.965], [10.26, 5.59, 17.331], [11.442, 9.273, 26.639], [7.471, 4.181, 23.934], [3.388, 2.195, 26.301], [4.569, 2.153, 24.638], [7.075, 3.997, 18.779], [6.521, 6.222, 23.74], [10.184, 5.716, 21.369], [5.617, 3.972, 24.79], [10.174, 2.01, 24.79], [2.116, 0.671, 22.751], [3.609, 7.46, 20.762], [8.298, 5.346, 25.535], [7.496, 0.678, 23.645], [9.051, 1.672, 22.768], [11.254, 7.623, 24.753], [8.7, 8.336, 26.566], [7.425, 7.21, 25.614], [3.288, 0.781, 20.921], [11.368, 10.764, 24.499], [2.993, 4.145, 24.501], [3.469, 9.241, 26.454], [8.236, 2.711, 24.907], [4.475, 0.729, 16.49], [2.114, 7.516, 26.214], [3.211, 7.405, 24.516], [8.24, 5.935, 18.447], [9.801, 9.217, 20.81], [3.867, 5.613, 22.67], [3.38, 5.62, 26.524], [9.647, 2.263, 20.973], [8.788, 0.602, 19.916], [2.165, 1.913, 15.203], [1.867, 0.628, 19.438], [2.854, 7.895, 17.267], [10.208, 5.833, 24.755], [1.974, 5.613, 20.961], [5.057, 2.058, 21.319], [4.118, 9.655, 19.046], [2.363, 7.243, 22.425], [4.511, 5.766, 24.815], [2.0, 3.978, 26.195], [8.43, 6.939, 21.103], [9.87, 9.133, 25.161], [11.384, 2.013, 26.482], [4.436, 9.326, 21.052], [8.986, 4.675, 16.172], [11.071, 10.812, 21.333], [8.867, 10.926, 25.158], [7.116, 7.894, 22.619], [11.404, 5.804, 26.536], [9.58, 10.503, 17.188], [6.884, 8.981, 24.377], [8.887, 7.525, 24.097], [5.038, 8.46, 22.925], [5.43, 7.356, 25.876], [5.796, 11.114, 25.062], [8.655, 1.028, 13.538], [8.431, 9.571, 22.331], [2.257, 4.036, 22.572], [11.67, 2.362, 23.266], [6.362, 2.473, 22.902], [2.176, 10.863, 26.088], [11.546, 5.696, 23.147], [4.974, 9.241, 17.258], [3.308, 5.342, 18.645], [8.449, 3.611, 20.308], [10.374, 9.07, 13.419], [2.008, 10.671, 17.376], [0.833, 7.245, 14.114], [7.333, 7.257, 19.356], [5.792, 10.752, 21.713], [1.747, 8.669, 11.197], [1.288, 8.824, 17.303], [9.445, 6.297, 14.168], [11.098, 2.14, 19.436], [8.053, 2.312, 17.832], [2.827, 7.64, 14.182], [10.526, 5.283, 19.345], [11.045, 3.737, 21.33], [4.199, 5.601, 20.452], [5.617, 3.974, 15.291], [2.959, 5.582, 16.732], [6.467, 2.503, 15.229], [8.923, 9.857, 12.817], [10.921, 7.71, 21.564], [6.184, 5.592, 19.931], [3.638, 2.276, 22.868], [3.143, 1.859, 16.7], [5.816, 2.803, 19.695], [1.173, 6.148, 15.913], [5.18, 7.264, 12.923], [9.033, 10.216, 11.039], [10.601, 7.526, 17.721], [6.095, 4.411, 17.109], [6.242, 8.153, 20.722], [2.766, 2.295, 13.164], [6.103, 7.7, 18.106], [8.494, 8.668, 19.191], [6.916, 5.103, 14.552], [3.918, 3.53, 16.478], [6.728, 10.252, 17.646], [8.258, 0.572, 18.128], [5.028, 8.463, 15.417], [1.678, 4.018, 19.431]]}, "run_times": ["melt and quench of 2 cells with the learned potential PET-MAD, 64 runs (186 atoms): 4,592 to 6,851 s each on 4 vCPUs (AMD EPYC).", "r²SCAN relaxation, 128 runs (186 atoms): 148 to 1,033 s each on 16 vCPUs (AMD EPYC, Intel Xeon).", "HSE06 single point, 4 runs (186 atoms): 611 to 1,264 s each on 16 vCPUs (AMD EPYC, Intel Xeon)."]}